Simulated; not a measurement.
{"formula": "Y2RuZn3", "space_group": "R-3m", "property": "Mössbauer parameters", "of": {"nucleus": "99Ru"}, "method": {"name": "r²SCAN", "program": "dft", "known_error": "In our tests its isomer shifts missed 11 measured ones by 0.06 mm/s on average, of a range of 1.9."}, "notes": ["The parameters are for atoms at rest. Velocities are for the γ ray of 89.4 keV. The coupling is eQVzz, for the excited level's tabulated quadrupole moment Q of +231 mb (Stone, IAEA, INDC(NDS)-0833, 2021).", "The isomer shift is against Ru metal, from the density at the nucleus by a straight line that is fitted to the measured shifts of 11 sites. Four of those are complex ions, which we calculated in salts of our own choice. We haven't compared this nucleus's calculated couplings with measured ones."], "values": {"sites": {"Ru": {"isomer_shift_mm_per_s": -0.3, "quadrupole_coupling_mm_per_s": 0.11, "Vzz_1e21_V_per_m2": 1.48, "asymmetry": 0, "Vzz_axis": "along c"}}}, "structure": {"cell": {"a": 5.296, "c": 13.432}, "sites": [["Y", "6c", 0, 0, 0.3729], ["Ru", "3a", 0, 0, 0], ["Zn", "9d", 0.5, 0, 0.5]], "relaxed_in": "r²SCAN", "starting_structure": "a calculated one from the Alexandria database"}, "ground_state": {"method": "r²SCAN", "program": "dft", "energy_above_hull_meV_per_atom": 9, "magnetic_order": "none"}, "notes_on_the_results": {"notes": ["By Löwdin's projections, Ru's d orbitals hold 7.72 electrons, and dxy + dx²−y² − (dxz + dyz)/2 − dz² is +0.11, with z along the axis of Vzz. These counts move charge from anions to cations, so they compare only between sites with like neighbours, and to about 0.03 electron. A positive imbalance makes Vzz more positive, but uneven p orbitals, which aren't counted, often outweigh it."]}, "run_times": {"this_property": ["r²SCAN single point with electric field gradients (6 atoms, 16×16×16 k-mesh): 12 s on 16 vCPUs (AMD EPYC).", "r²SCAN single point with electric field gradients (6 atoms, 12×12×12 k-mesh): 22 s on 4 vCPUs (AMD EPYC).", "r²SCAN single point (6 atoms, 1,024 k-points): 16 s on 4 vCPUs (AMD EPYC).", "Together these used 5.7 vCPU-minutes."]}}